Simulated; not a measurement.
{"formula": "KLiF2", "space_group": "P4/nmm", "property": "relaxed structure and formation energy", "method": {"name": "r²SCAN", "program": "dft", "known_error": "On oxides and halides in our tests, it missed measured formation enthalpies by 0.07 eV per atom and volumes by 1% on average. Its competing phases and elements may have used any of our builds. Put on one zero, their energies agreed within 0.13 meV per atom in nine of ten, but about one magnetic run in fifty ended in another state."}, "notes": ["A learned potential took the relaxation's first steps, and DFT finished it. No distortion of lower symmetry was looked for, except any that an order of spins or orbitals brings, so the crystal may be unstable against one.", "The hull is built from a list of measured and predicted phases of these elements, in the same method. Most of those were relaxed by a learned potential and then loosely by DFT, which in a few left the potential's cell as it was.", "A label such as F1 counts that element's sites, in the structure's order.", "The formation energy is relative to bcc K, bcc Li and F₂ molecules.", "The gap of a halide in r²SCAN is typically 25 to 35% too narrow, by our tests."], "structure": {"origin_choice": 2, "cell": {"a": 3.763, "c": 7.409}, "sites": [["K", "2c", 0.25, 0.25, 0.3144], ["Li", "2c", 0.25, 0.25, 0.9214], ["F", "2a", 0.75, 0.25, 0], ["F", "2c", 0.25, 0.25, 0.6701]], "relaxed_in": "r²SCAN", "before_relaxation": {"source": "a calculated one, made by putting other elements into a structure from the Materials Project or the Crystallography Open Database and relaxing it with the learned potential PET-OMat", "space_group": "P4/nmm", "origin_choice": 2, "cell": {"a": 3.836, "c": 7.552}, "sites": [["K", "2c", 0.25, 0.25, 0.3158], ["Li", "2c", 0.25, 0.25, 0.9207], ["F", "2a", 0.75, 0.25, 0], ["F", "2c", 0.25, 0.25, 0.6706]]}}, "values": {"formation_energy_eV_per_atom": -3.043, "energy_above_hull_meV_per_atom": 7, "cohesive_energy_eV_per_atom": 4.09, "band_gap_eV": 7.58, "gap_is_direct": false, "least_direct_gap_eV": 7.81, "density_g_per_cm3": 2.66, "volume_Å3_per_atom": 13.12, "magnetic_order": "none", "dimensions_of_bonding": 3, "is_polar": false, "nearest_neighbours_Å": {"Li–F": 1.86, "K–F": 2.64}, "neighbours": {"K": "9 F (1 at 2.64, 4 at 2.66 and 4 at 2.99 Å) and 1 Li at 2.91 Å", "Li": "5 F (1 at 1.86 and 4 at 1.97 Å) [LiF₅ square pyramid]", "F1": "4 Li at 1.97 Å and 4 K at 2.99 Å", "F2": "1 Li at 1.86 Å and 5 K (1 at 2.64 and 4 at 2.66 Å)"}, "shortest_distances_of_other_pairs_Å": {"Li–Li": 2.91, "K–K": 3.76}, "lowest_mixture_of_other_formulas": [{"formula": "KF", "space_group": "Fm-3m", "share_of_atoms": 0.5, "formation_energy_eV_per_atom": -2.929, "structure_is_from": "the Materials Project"}, {"formula": "LiF", "space_group": "Fm-3m", "share_of_atoms": 0.5, "formation_energy_eV_per_atom": -3.171, "structure_is_from": "the Materials Project"}], "energy_above_that_mixture_meV_per_atom": 7}, "notes_on_the_results": {"notes": ["Through its 5 F, Li shares edges with 4 Li, and corners with 4 Li (Li–F–Li 146°). That count leaves out K.", "Another structure of this formula, one built by analogy in space group C2/c, lies 23 meV per atom above the crystal.", "The relaxed crystal is itself among the listed phases, one from Alexandria.", "No moments survive from a start with parallel spins.", "The band gap is indirect, from A to Γ. The least direct gap lies at Γ."]}, "run_times": {"relaxation_and_ground_state": ["The learned potential PET-MAD, first guess at the structure, which DFT may not use (8 atoms): 10 s on 4 vCPUs (Intel Xeon).", "r²SCAN single point, 2 runs (8 atoms): 5 s (100 k-points, spin-polarised) and 10 s (384 k-points) on 4 vCPUs (Intel Xeon).", "r²SCAN relaxation (8 atoms, 100 k-points, 5 steps): 6 s on 4 vCPUs (Intel Xeon 6975P-C).", "r²SCAN single point with band energies, 6 runs (8 atoms, 100 k-points): from 3 s (bands at 10 k-points) to 7 s (bands at 15 k-points) on 4 vCPUs, summing to 27 s.", "Together these used 3.9 vCPU-minutes."]}}